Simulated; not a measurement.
{"material": "A free film of monoclinic (P2₁/c) ZrO2 with (110) faces, 5 layers of cations thick, at its crystal's own lattice, bare", "series": ["A free film of monoclinic (P2₁/c) ZrO2 with (110) faces, at its crystal's own lattice, bare. What changes is the thickness.", "A free film of a compound in the phase monoclinic (P2₁/c) with (110) faces, 5 layers of cations thick, at its crystal's own lattice, bare. What changes is the compound.", "A free film of ZrO2 with faces that come from the fluorite cube's {110}, 5 layers of cations thick, at its crystal's own lattice, bare. What changes is the phase and its face."], "method": "Plane-wave PAW DFT in VASP 6.6.1, with static nuclei and a 600 eV cutoff, on a neutral periodic film of Zr10O20 with 14 Å of vacuum and a dipole correction. It was cut from the crystal's r²SCAN+rVV10 structure (indexed on a cell of 5.130, 5.234 and 5.291 Å at 90.0°, 99.1° and 90.0°), with a face of 5.291 × 7.328 Å at 96.4°. Energies are on a 2×1 k-mesh that is shifted off Γ. Levels are on a 2×2 one with Γ, which can miss a band's edge, and so are HSE06's energies, as differences from r²SCAN+rVV10's. One-shot HSE06 is HSE06's energy and levels on r²SCAN+rVV10's orbitals, without self-consistency. There is no vibrational energy, substrate or electrode. The learned potential PET-MAD, with an electrostatic term of ours, relaxed 484 arrangements of a face on 1 cut between the layers of cations, with the inside held, and then 14 whole films. With its steps, r²SCAN+rVV10 relaxed 2 structures, and this is the lowest that keeps the phase. The others ended +0.09 eV from it. No larger cell was searched, and no other phase unless the film fell into it. Every atom was free, with no symmetry. The other functionals' values are single points on that structure and on its crystal's. By our own marks, a film keeps its phase if at most a twentieth of its middle layers' bonds break, as few are new, and as vectors they lie within 0.42 Å of the crystal's on average. A bond that moves by over 1.2 Å counts as broken.", "known_errors": ["r²SCAN+rVV10's bare surface energies, as means over Wulff shapes, against 17 measured on oxides, nearly all by calorimetry on powders: 28% off on average (our mark is 25%), and 7 are too large in size; the changes between them are 79% off (mark 50%), and 37 of 49 go the right way. This missed our marks. The measurements disagree too: monoclinic ZrO2 has 3.45 J/m² by its heat of solution (Radha et al., 2009), and 1.93 by that of adsorbing water (Drazin and Castro, 2015).", "r²SCAN+rVV10's shifts of the outer atoms, against 18 from diffraction on TiO2, Al2O3, MgO and ZnO: 64% off on average (our mark is 40%), and 12 are too large in size; 16 of 18 have the right sign. This missed our marks.", "The crystals' ionisation energies in HSE06, one-shot or self-consistent, against 9 from photoemission on oxides and GaN: 7% off on average (our mark is 10%), and 3 are too large in size; the changes between them are 71% off (mark 50%), and 24 of 27 go the right way. This missed our marks.", "A search with twice the effort, from another seed, found a lower form, by over 0.02 J/m², in 0 of 40 bare films that keep their phase. The largest gain was 0.00 J/m², or 0% of their mean surface energy.", "The records give the forms so found, but a film with no such start may have missed as much.", "In PBEsol, Quantum ESPRESSO's energies for each area differ from VASP's by 1.1% on average, in 82 of our bare films.", "On average over the 319 of our bare ZrO2 films that had both, one-shot HSE06 differs from self-consistent HSE06 by 0.2% in the energy for each area, +0.05 eV (+0.6%) in the ionisation energy and +0.12 eV (+2.4%) in the gap."], "thickness_at_the_crystal's_density_nm": 0.91, "r²SCAN+rVV10_phase": "Of the 39 bonds that its middle has as cut, it has broken 0, and it has made 0 new. As vectors they lie 0.13 Å from the crystal's. The coordination there is 6.7. So it keeps its phase.", "energies": {"about": "The film's energy over that of its crystal, for the area of its two faces, so it's their mean.", "surface_energy_J_per_m2": {"r²SCAN+rVV10": 1.909, "r²SCAN": 1.69, "PBEsol": 1.595, "LDA": 1.825, "one-shot HSE06": 1.59, "HSE06": 1.588, "spread_as_percent_of_the_main_value": 17}, "the_compound's_usual_phase": "monoclinic (P2₁/c)", "the_film's_energy_over_that_phase's_crystal_meV_per_cation": {"r²SCAN+rVV10": 918.5, "r²SCAN": 812.9, "PBEsol": 767.4, "LDA": 877.7, "one-shot HSE06": 764.7, "HSE06": 764.0}}, "r²SCAN+rVV10_stress": {"about": "The film's stress beyond its crystal's, as the mean of its two faces. It's positive where a face would shrink, and x is along the cell's first axis.", "surface_stress_N_per_m": {"xx": -0.41, "yy": 4.04, "xy": 0.15}}, "levels_eV": {"the_top's_vacuum_over_the_bottom's": {"r²SCAN+rVV10": 0.03, "r²SCAN": 0.03, "PBEsol": 0.04, "LDA": 0.03, "HSE06": 0.03}, "about_the_edges": "Against the vacuum beside each face. The film's own edges are its last filled and first empty levels, wherever in the film they lie. The crystal's edges are those of the bulk, placed by the mean potential at the middle layers' cations, so they leave out surface states and confinement.", "the_film's_own_edges": {"r²SCAN+rVV10": {"top": {"ionisation_energy": 5.65, "electron_affinity": 1.85}, "bottom": {"ionisation_energy": 5.62, "electron_affinity": 1.82}, "gap": 3.8}, "one-shot HSE06": {"top": {"ionisation_energy": 6.41, "electron_affinity": 1.48}, "bottom": {"ionisation_energy": 6.38, "electron_affinity": 1.45}, "gap": 4.93}, "HSE06": {"top": {"ionisation_energy": 6.34, "electron_affinity": 1.54}, "bottom": {"ionisation_energy": 6.31, "electron_affinity": 1.52}, "gap": 4.79}}, "the_crystal's_edges": {"r²SCAN+rVV10": {"top": {"ionisation_energy": 6.17, "electron_affinity": 2.02}, "bottom": {"ionisation_energy": 6.14, "electron_affinity": 1.99}, "gap": 4.15}, "one-shot HSE06": {"top": {"ionisation_energy": 6.9, "electron_affinity": 1.59}, "bottom": {"ionisation_energy": 6.87, "electron_affinity": 1.55}, "gap": 5.31}, "HSE06": {"top": {"ionisation_energy": 6.82, "electron_affinity": 1.6}, "bottom": {"ionisation_energy": 6.79, "electron_affinity": 1.57}, "gap": 5.22}}}, "r²SCAN+rVV10_structure": {"about": "Coordinations are Hoppe's effective ones, with their weighted bond lengths. An anion's charge is Bader's, with its hydrogens'. A face's anions are those down to 1.2 Å under its outer layer of cations.", "space_group_within_0.05_A": "P1", "its_cut_leaves_two_like_faces": false, "the_crystal": {"coordination": 6.7, "bond_A": 2.143, "bader_charge_e": 2.67, "anions": ["4 O on 3 cations at 2.10 Å, -1.31 e", "4 O on 4 cations at 2.21 Å, -1.36 e"]}, "layers_of_cations_from_the_top": {"coordination": [4.5, 6.7, 6.7, 6.4, 5.3], "bond_A": [2.051, 2.155, 2.137, 2.139, 2.079], "bader_charge_e": [2.58, 2.66, 2.67, 2.65, 2.6]}, "spacings_between_them_A": [1.881, 1.606, 2.207, 1.313], "their_changes_from_the_crystal's_percent": [-11.3, 5.7, 4.1, -13.6], "each_face's_anions_and_any_foreign_ones_inside": {"top": ["2 O on 2 cations at 2.02 Å, -1.26 e", "2 O on 3 cations at 2.18 Å, -1.34 e"], "bottom": ["1 O on 2 cations at 1.99 Å, -1.24 e", "4 O on 3 cations at 2.12 Å, -1.32 e"]}, "cell_A": [[5.291, 0.0, 0.0], [-0.814, 7.283, 0.0], [0.0, 0.0, 22.2]], "fractional_positions": {"O": "0.7869 0.7368 0.6846; 0.9825 0.2519 0.6465; 0.5079 0.2623 0.6439; 0.3484 0.8808 0.6425; 0.0505 0.5618 0.5789; 0.5455 0.5524 0.5774; 0.7286 0.9289 0.5704; 0.2310 0.0484 0.5384; 0.9020 0.2764 0.5155; 0.4185 0.3706 0.4833; 0.0603 0.7569 0.4800; 0.5656 0.7764 0.4747; 0.6483 0.0792 0.4149; 0.1385 0.0646 0.4101; 0.7725 0.4837 0.4078; 0.2838 0.5559 0.3802; 0.0141 0.7954 0.3318; 0.5370 0.8876 0.3212; 0.1396 0.2764 0.3186; 0.6656 0.2938 0.3154", "Zr": "0.6986 0.9922 0.6543; 0.7829 0.4884 0.6456; 0.2501 0.3070 0.5738; 0.3316 0.7921 0.5566; 0.7759 0.5278 0.4983; 0.8806 0.0060 0.4874; 0.3449 0.8332 0.3962; 0.4181 0.3040 0.3906; 0.8597 0.0514 0.3370; 0.9538 0.5084 0.3316"}}, "run_times": ["a crystal's r²SCAN+rVV10 relaxation in VASP, with steps from PET-MAD, 10 runs (12 to 24 atoms): 274 to 1,537 s each on 16 vCPUs (AMD EPYC, Intel Xeon).", "a search of the faces with the learned potential PET-MAD, 2 runs (30 atoms): 156 to 301 s each on 16 vCPUs (Intel Xeon).", "a film's r²SCAN+rVV10 relaxation in VASP, with steps from PET-MAD, 2 runs (30 atoms): 255 to 310 s each on 16 vCPUs (AMD EPYC).", "a film's single points in VASP, in r²SCAN+rVV10, r²SCAN, PBEsol and the LDA, with Bader's charges by critic2 (30 atoms): 386 s on 16 vCPUs (AMD EPYC).", "a film's one-shot HSE06 single point in VASP, after one in r²SCAN+rVV10 (30 atoms): 338 s on 16 vCPUs (AMD EPYC).", "a film's HSE06 single point in VASP, after one in r²SCAN+rVV10 (30 atoms): 1,257 s on 32 vCPUs (Intel Xeon).", "a crystal's single points in VASP, in r²SCAN+rVV10, r²SCAN, PBEsol and the LDA, with Bader's charges by critic2 (12 atoms): 163 s on 8 vCPUs (Intel Xeon).", "a crystal's one-shot HSE06 single point in VASP, after one in r²SCAN+rVV10, 2 runs (12 atoms): 160 to 197 s each on 8 vCPUs (AMD EPYC, Intel Xeon).", "a crystal's HSE06 single point in VASP, after one in r²SCAN+rVV10, 2 runs (12 atoms): 1,028 to 1,148 s each on 32 vCPUs (AMD EPYC).", "a crystal's single points in VASP, in r²SCAN+rVV10, r²SCAN, PBEsol and the LDA, with Bader's charges by critic2 (12 atoms): 179 s on 16 vCPUs (AMD EPYC).", "a crystal's r²SCAN+rVV10 relaxation in VASP, with steps from PET-MAD, 2 runs (12 atoms): 330 to 446 s each on 8 vCPUs (Intel Xeon)."]}